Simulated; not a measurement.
{"formula": "RhPt3", "space_group": "I4/mmm", "property": "electric field gradients and quadrupole couplings", "method": {"name": "r²SCAN", "program": "dft", "known_error": "These runs use the DFT code's usual PAW data, as the ground state did."}, "notes": ["The gradients are for atoms at rest. Vzz is the tensor's principal value of largest size. A site's number counts its element's sites in the structure's order.", "Spin–orbit coupling is left out, which can move the gradients at and beside Pt. In our tests it moved some heavy elements' by next to nothing, and Bi's in Bi₂Se₃ by over half.", "The gradients are those of the magnetic state, whose order, uneven filling of the orbitals or slight distortion can give a site a gradient or an asymmetry that the structure's symmetry forbids. Where it makes a site's atoms differ, the largest is given.", "The remaining notes are on the crystal's structure and ground state.", "The magnetic orders were compared without spin–orbit coupling, which is strong on Rh, and can change which is lowest.", "r²SCAN can give a metal moments that are too large, or that the real one lacks, and can choose the wrong order."], "caution": "Some of these results are doubtful; see the notes after them.", "structure": {"cell": {"a": 3.906, "c": 7.855}, "sites": [["Rh", "2a", 0, 0, 0], ["Pt", "2b", 0, 0, 0.5], ["Pt", "4d", 0, 0.5, 0.25]], "relaxed_in": "r²SCAN", "starting_structure": "a calculated one from the Materials Project"}, "values": {"sites": {"Rh": {"Vzz_1e21_V_per_m2": 0.23, "asymmetry": 0.0}, "Pt1": {"Vzz_1e21_V_per_m2": -1.23, "asymmetry": 0.0, "Vzz_axis": "along c"}, "Pt2": {"Vzz_1e21_V_per_m2": -0.4, "asymmetry": 0.0, "Vzz_axis": "along c"}}}, "ground_state": {"method": "r²SCAN", "program": "dft", "energy_above_hull_meV_per_atom": 0, "magnetic_order": "ferromagnetic"}, "notes_on_the_results": {"notes": ["At Pt2, a coarser mesh of k-points changes the gradient by 7%.", "By Löwdin's projections in the DFT code, Pt1's d orbitals hold 8.93 electrons, and dxy + dx²−y² − (dxz + dyz)/2 − dz² is 0.00, with z along the axis of Vzz; Pt2's d orbitals hold 8.90 electrons, and dxy + dx²−y² − (dxz + dyz)/2 − dz² is −0.01, with z along the axis of Vzz. These counts move charge from anions to cations, so they compare only between sites with like neighbours, and to about 0.03 electron. A positive imbalance makes Vzz more positive, but uneven p orbitals, which aren't counted, often outweigh it.", "The gradient at Pt1 and Pt2 is what is left of large parts that cancel.", "At Rh, a coarser mesh of k-points may change the gradient by up to a quarter, or by 0.04 × 10²¹ V/m² where it is small.", "We haven't compared a gradient at Pt1 and Pt2 with measurement, so the known error doesn't cover it."]}, "run_times": {"this_property": ["r²SCAN single point with electric field gradients (4 atoms, 16,000 k-points, spin-polarised): 2.3 min on 16 vCPUs (Intel Xeon).", "r²SCAN single point with electric field gradients on a coarser k-mesh as a check (4 atoms, 6,615 k-points, spin-polarised): 2.9 min on 4 vCPUs (Intel Xeon).", "r²SCAN single point (4 atoms, 3,456 k-points, spin-polarised): 64 s on 4 vCPUs (AMD EPYC).", "Together these used 53 vCPU-minutes."]}}